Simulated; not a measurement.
{"series": "Capture at the (+1/0) level of defects on a site of Ge in quartz-type GeO₂", "what_changes": "the atom that is put in", "about": "These values are gathered from the members' own records, and the series may have further members that aren't given here. A pair of members is compared in the methods that have both. The methods disagree on it if two put it in opposite orders, each by more than any stated margin, and it's otherwise too close to tell if one is within that margin. Signs are counted likewise. A percentage is null where the mean size is within the margin. Agreement between methods doesn't show that they're right.", "quantities": [{"quantity": "the level above the valence band, in eV", "methods_and_checks": ["DFT, in supercells of 120 to 224 sites, with the screened hybrid HSE06, r²SCAN with 1/ε∞ of exact exchange (DD-r²SCAN), the middle-range hybrid HISS and plain r²SCAN. Each has its own band edges and its own curves, along the line between the two charges' minima. A small v is a vacancy. HSE06's levels passed their lab check, missing 55 measured ones, mostly in Si, Ge and GaN, by 0.13 eV on average (10% of the gap), while HISS's and r²SCAN's failed it. HSE06's differences within a host missed by 0.14 eV, nearly their own mean size, its only three in oxides were about 0.4 eV too shallow, and no gate oxide or silicon nitride was checked."], "members": [{"member": "Mg_Ge", "note": "Its own record has further notes. In Mg_Ge(+1), Mg has left its site. In Mg_Ge(0), Mg has left its site. Its +1 is a form that was reached from a neighbouring charge, 0.82 eV (15% of the gap) under the search's, and other members may have such a form uncounted. The search for starts, in HSE06 or r²SCAN, met a state well under its own lowest Mg_Ge(+1), at this charge or another, in which the host had rearranged further or another defect had formed. That state wasn't taken as a start.", "HSE06": 1.61, "DD-r²SCAN": 2.94, "HISS": 2.31, "r²SCAN": 0.79}, {"member": "Ti_Ge", "note": "Its own record has further notes. The search for starts, in HSE06 or r²SCAN, met a state well under its own lowest Ti_Ge(+1), at this charge or another, in which the host had rearranged further or another defect had formed. That state wasn't taken as a start.", "HSE06": 0.26, "DD-r²SCAN": 1.49, "HISS": 0.86}, {"member": "Y_Ge", "note": "Its own record has further notes. In Y_Ge(+1), Y has left its site. The search for starts, in HSE06 or r²SCAN, met a state well under its own lowest Y_Ge(+1), at this charge or another, in which the host had rearranged further or another defect had formed. That state wasn't taken as a start. The search for starts, in HSE06 or r²SCAN, met a state well under its own lowest Y_Ge(0), at this charge or another, in which the host had rearranged further or another defect had formed. That state wasn't taken as a start.", "DD-r²SCAN": 2.51, "HISS": 1.87}, {"member": "Hf_Ge", "HSE06": 0.21, "DD-r²SCAN": 1.44, "HISS": 0.81}]}, {"quantity": "the mean of the two charges' relaxation energies, in eV", "methods_and_checks": ["DFT, in supercells of 120 to 224 sites, with the screened hybrid HSE06, r²SCAN with 1/ε∞ of exact exchange (DD-r²SCAN), the middle-range hybrid HISS and plain r²SCAN. Each has its own band edges and its own curves, along the line between the two charges' minima. A small v is a vacancy. These missed their lab check: 20 in HSE06, mostly in GaN, were too large by 0.17 eV on average (53% of their mean), as an offset and not a factor, though changes within a host were good to 28%."], "members": [{"member": "Mg_Ge", "note": "Its own record has further notes. In Mg_Ge(+1), Mg has left its site. In Mg_Ge(0), Mg has left its site. Its +1 is a form that was reached from a neighbouring charge, 0.82 eV (15% of the gap) under the search's, and other members may have such a form uncounted.", "HSE06": 1.28, "DD-r²SCAN": 1.51, "HISS": 1.51, "r²SCAN": 0.79}, {"member": "Ti_Ge", "note": "Its own record has further notes. HSE06's rests on an extended curve.", "HSE06": 1.23, "DD-r²SCAN": 1.49, "HISS": 1.47}, {"member": "Y_Ge", "note": "Its own record has further notes. In Y_Ge(+1), Y has left its site.", "HSE06": 1.42, "DD-r²SCAN": 1.78, "HISS": 1.77}, {"member": "Hf_Ge", "note": "HSE06's and HISS's rest on an extended curve.", "HSE06": 1.16, "DD-r²SCAN": 1.46, "HISS": 1.47}], "agreement": {"margin": 0.03, "all methods": {"on_each_member's_sign": {"agree": 4, "disagree": 0}, "on_each_pair's_order": {"agree": 4, "disagree": 0, "too_close_to_tell": 2}}, "DD-r²SCAN against HSE06": {"on_each_member's_sign": {"agree": 4, "disagree": 0}, "on_each_pair's_order": {"agree": 4, "disagree": 0, "too_close_to_tell": 2}, "mean_difference": 0.288, "mean_absolute_difference_as_percent_of_the_mean_size": 22.6, "mean_absolute_difference_in_changes_between_members_as_percent_of_their_mean_size": 51.8}, "HISS against HSE06": {"on_each_member's_sign": {"agree": 4, "disagree": 0}, "on_each_pair's_order": {"agree": 5, "disagree": 0, "too_close_to_tell": 1}, "mean_difference": 0.283, "mean_absolute_difference_as_percent_of_the_mean_size": 22.2, "mean_absolute_difference_in_changes_between_members_as_percent_of_their_mean_size": 51.8}}}, {"quantity": "the classical barrier to capturing an electron, in eV, where the level is in the gap and the curves give one under 2.5", "methods_and_checks": ["DFT, in supercells of 120 to 224 sites, with the screened hybrid HSE06, r²SCAN with 1/ε∞ of exact exchange (DD-r²SCAN), the middle-range hybrid HISS and plain r²SCAN. Each has its own band edges and its own curves, along the line between the two charges' minima. A small v is a vacancy. These missed their lab check: half of 16 in HSE06 were 0.12 to 2.3 eV where the measured activation energy is under 0.09, so a high one doesn't show that the real capture is slow."], "members": [{"member": "Mg_Ge", "note": "Its own record has further notes. In Mg_Ge(+1), Mg has left its site. In Mg_Ge(0), Mg has left its site. Its +1 is a form that was reached from a neighbouring charge, 0.82 eV (15% of the gap) under the search's, and other members may have such a form uncounted."}, {"member": "Ti_Ge", "note": "Its own record has further notes."}, {"member": "Y_Ge", "note": "Its own record has further notes. In Y_Ge(+1), Y has left its site. HSE06's is over 2.5."}, {"member": "Hf_Ge"}]}, {"quantity": "the classical barrier to capturing a hole, in eV, where the level is in the gap and the curves give one under 2.5", "methods_and_checks": ["DFT, in supercells of 120 to 224 sites, with the screened hybrid HSE06, r²SCAN with 1/ε∞ of exact exchange (DD-r²SCAN), the middle-range hybrid HISS and plain r²SCAN. Each has its own band edges and its own curves, along the line between the two charges' minima. A small v is a vacancy. These missed their lab check: half of 16 in HSE06 were 0.12 to 2.3 eV where the measured activation energy is under 0.09, so a high one doesn't show that the real capture is slow."], "members": [{"member": "Mg_Ge", "note": "Its own record has further notes. In Mg_Ge(+1), Mg has left its site. In Mg_Ge(0), Mg has left its site. Its +1 is a form that was reached from a neighbouring charge, 0.82 eV (15% of the gap) under the search's, and other members may have such a form uncounted. DD-r²SCAN's, HISS's and r²SCAN's rest on an extended curve. In HSE06 the carrier moves to other atoms on the way to the valence band, and the curves follow it.", "r²SCAN": 0.0}, {"member": "Ti_Ge", "note": "Its own record has further notes. HSE06's, DD-r²SCAN's and HISS's rest on an extended curve.", "DD-r²SCAN": 0.0, "HISS": 0.06}, {"member": "Y_Ge", "note": "Its own record has further notes. In Y_Ge(+1), Y has left its site. HSE06's, DD-r²SCAN's and HISS's rest on an extended curve.", "HSE06": 0.05, "HISS": 0.04}, {"member": "Hf_Ge", "note": "HSE06's, DD-r²SCAN's and HISS's rest on an extended curve.", "DD-r²SCAN": 0.0, "HISS": 0.06}]}]}